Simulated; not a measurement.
{"formula": "ScRh2Sn2", "space_group": "Pmmn", "property": "optical response and colour of a metal", "method": {"name": "r²SCAN", "program": "dft", "known_error": "In our tests on 21 metals, its reflectance near 633 nm missed the measured one by 4 percentage points in the median, but by 19 to 28 in copper, TiN and AuAl₂, and in an earlier test by 38 in VN."}, "notes": ["The spectrum is that of independent particles, without local fields or spin–orbit coupling. The free electrons' damping isn't calculated, but taken as 0.1 eV. The transitions between bands are smeared by 0.1 eV, and their lifetimes, which would smooth peaks and dips, are left out.", "A reflectance is a flat surface's at normal incidence, and the colour is that of its mirror reflection in daylight. They and ε are means over polarisations. The film is free-standing and has that mean ε, and the sunlight is AM1.5G. The sphere is far smaller than the wavelength, and a value for a range is a mean over photon energy. The dip is the lowest clear local minimum from 390 to 750 nm, and its place is only rough.", "The lowest plasmon is taken as the first energy at which ε₁ rises through zero with an ε₂ under 2, or under 5 if that zero is sharp. The strongest peak of energy loss can lie far higher. Over 8 eV ε₁ often grazes zero, so the plasmon can be many eV wide, and another zero could have counted. Its energy hasn't been tested against measurement."], "structure": {"origin_choice": 2, "cell": {"a": 4.374, "b": 4.485, "c": 9.747}, "sites": [["Sc", "2a", 0.25, 0.25, 0.1744], ["Rh", "2b", 0.25, 0.75, 0.0003], ["Rh", "2b", 0.25, 0.75, 0.3317], ["Sn", "2a", 0.25, 0.25, 0.495], ["Sn", "2a", 0.25, 0.25, 0.8284]], "relaxed_in": "r²SCAN", "starting_structure": "a calculated one from the Alexandria database"}, "values": {"unscreened_plasma_energy_of_free_electrons_eV": 3.83, "least_unscreened_plasma_energy_over_polarisations_eV": 2.61, "polarisation_of_plasmon_and_onset": "along b", "lowest_plasmon_eV": 14.11, "interband_onset_eV": null, "reflectance_percent": {"450 nm": 42, "550 nm": 44, "633 nm": 47, "650 nm": 48}, "permittivity_at_633_nm": {"ε1": 2.2, "ε2": 15}, "dip_in_reflectance": {"wavelength_nm": 440, "reflectance_percent": 42}, "interband_ε2": {"0.5 eV": 26, "0.75 eV": 25, "1 eV": 26, "1.25 eV": 27, "1.5 eV": 23, "2 eV": 15, "3 eV": 13, "5 eV": 11}, "colour_CIELAB": {"L*": 73, "a*": 1, "b*": 3, "C*": 3}, "sunlight_absorbed_by_an_opaque_piece_percent": 48, "daylight_through_a_10_nm_film_percent": 31, "width_of_hyperbolic_range_eV": 0.0, "absorption_of_a_small_sphere_in_water_um2_per_um3": {"400 to 700 nm": 15, "700 to 1350 nm": 5.9}, "mean_interband_ε2_from_800_to_2500_nm": 25}, "ground_state": {"method": "r²SCAN", "program": "dft", "energy_above_hull_meV_per_atom": 25, "magnetic_order": "none"}, "notes_on_the_results": {"notes": ["The free electrons' plasma energy is 3.83 eV (4.1 along a, 4.5 along b and 2.6 along c). The plasmon is given for light polarised along b, where the crystal conducts best. That polarisation's ε₁ first rises through zero at 0.90 eV, but with an ε₂ of 26 that is too damped to count as a plasmon. The lowest zero that is sharp, or has little loss, is the plasmon at 14.11 eV.", "For light polarised along b, the ε₂ of the transitions between bands is already over 1 at 0.3 eV, the lowest energy that is looked at, so no onset is given. A clear window, in which it stays under 1 just above the plasmon, is looked for only where the plasmon lies under 5 eV.", "At 633 nm, by axis, ε is 3.0 + 12i along a, −1.7 + 14i along b and 5.2 + 19i along c. Depending on the polarisation, it reflects 42% along a, 50% along b and 49% along c, a contrast of 8 points.", "The absorption of a small sphere of it in water has no strong, clear peak between 0.5 and 5 eV, but rises to 47 μm² per μm³ by 5 eV. The sphere's plasmon needs ε₁ near −3.5 and a small ε₂.", "From 0.55 eV to 2.18 eV, ε₁ is negative for one polarisation and positive for another, and that is the widest of several such stretches. But to count as hyperbolic it has to be larger in size than ε₂ in both, and no such range is 0.05 eV wide. Within that stretch it comes nearest at 0.72 eV, where ε is −8.8 + 36i along a, −15 + 26i along b and 13 + 23i along c."]}, "run_times": {"this_property": ["r²SCAN single point with independent-particle optics (10 atoms, 294 k-points, 147-point k-mesh for the optics, 160 bands, k·p interpolation between the k-points): 1.8 min on 4 vCPUs (AMD EPYC)."]}}